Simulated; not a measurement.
{"formula": "Li3LaP2", "space_group": "P-3m1", "property": "spin–orbit splittings at the band edges", "method": {"name": "r²SCAN with spin–orbit coupling", "program": "dft", "known_error": "In our tests on 11 semiconductors with no atom heavier than tellurium, r²SCAN's split-off energies were typically 5% under the measured ones (in Carrier and Wei, arXiv:cond-mat/0403409), while its gaps are usually too narrow, and its spin splittings have had only one test against measurement (Sakano et al., arXiv:1205.3005)."}, "notes": ["The bands, and so the gap, were made self-consistent with spin–orbit coupling, with no atom moved.", "The crystal has an inversion, which with time reversal keeps every level twofold, so no band's spins are split."], "values": {"r²SCAN_gap_without_the_coupling_eV": 0.88, "r²SCAN_gap_with_the_coupling_eV": 0.87, "valence_top_at": "Γ", "conduction_bottom_at": "L", "valence_split_off_energy_eV": 0.068, "valence_spin_splitting_meV": 0, "valence_spin_splitting_coefficient_α_eV_Å": 0, "conduction_spin_splitting_meV": 0, "conduction_spin_splitting_coefficient_α_eV_Å": 0}, "structure": {"cell": {"a": 4.238, "c": 6.899}, "sites": [["Li", "1a", 0, 0, 0], ["Li", "2d", "1/3", "2/3", 0.1373], ["La", "1b", 0, 0, 0.5], ["P", "2d", "1/3", "2/3", 0.7624]], "relaxed_in": "r²SCAN", "starting_structure": "a calculated one from the Materials Project"}, "ground_state": {"method": "r²SCAN", "program": "dft", "energy_above_hull_meV_per_atom": 0, "magnetic_order": "none"}, "notes_on_the_results": {"notes": ["Without the coupling, the valence edge at Γ has three levels within 68 meV. With it, the second pair of levels there lies 54 meV lower than the first, and the third 111 meV lower. That fits one threefold level which the crystal field has split, with a split-off energy of 68 meV, though the levels' orbitals weren't examined.", "Without the coupling, the conduction edge isn't a threefold level that lies clear of the other bands, so it gets no split-off energy.", "The remaining notes are on the crystal's structure and ground state.", "At its size, the gap in r²SCAN is typically 20 to 40% too narrow, by our tests, and can be under half the real one."]}, "run_times": {"this_property": ["r²SCAN+SOC single point with band energies (6 atoms, 108 k-points, with a search for the band edges over many further k-points): 5 s on 16 vCPUs (AMD EPYC)."]}}